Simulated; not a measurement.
{"formula": "RbEr(SO4)2", "space_group": "P-3", "property": "effective masses", "method": {"name": "r²SCAN without spin–orbit coupling or phonons, as the bare bands' conductivity masses, averaged over each edge's carriers at 300 K", "program": "Our DFT code and BoltzTraP2 26.3.1"}, "notes": ["A carrier's mass is the harmonic mean over directions.", "The distance to the next band is the least at one k-point, among the states within 0.1 eV of the edge.", "Real 4f levels, which are left out, can lie within the gap, and then take the place of a band edge.", "Coordinates of k are in the reciprocal axes of the conventional cell.", "The remaining notes are on the crystal's structure and ground state.", "Er is calculated as trivalent, with its 4f electrons held in the core, so their moment and levels are left out. Its PAW file is pslibrary's, regenerated with an added f projector that was set by agreement with VASP.", "The gap in r²SCAN is usually too narrow, but the 4f levels that are left out, above all Pr's and Tb's, can really lie inside a wide gap, and make the real one narrower still."], "caution": "Some of these results are doubtful; see the notes after them.", "values": {"electron_mass_mₑ": 0.58, "electron_masses_by_direction_mₑ": {"in the ab plane": 0.59, "along c": 0.54}, "electron_density_of_states_mass_mₑ": 0.56, "effective_density_of_conduction_states_at_300_K_per_cm3": 1.1e+19, "conduction_bottom_at": "Γ", "distance_to_the_next_conduction_band_eV": 0.37, "hole_mass_mₑ": 9.9, "hole_masses_by_direction_mₑ": {"in the ab plane": 8.1, "along c": 17}, "hole_density_of_states_mass_mₑ": 19, "effective_density_of_valence_states_at_300_K_per_cm3": 2.2e+21, "valence_top_at": "near k = (0.13, −0.06, 0.28)", "distance_to_the_next_valence_band_eV": 0.0}, "structure": {"cell": {"a": 5.219, "c": 8.282}, "sites": [["Rb", "1a", 0, 0, 0], ["Er", "1b", 0, 0, 0.5], ["S", "2d", "1/3", "2/3", 0.2731], ["O", "2d", "1/3", "2/3", 0.0984], ["O", "6g", 0.1047, 0.374, 0.3369]], "relaxed_in": "r²SCAN", "starting_structure": "a calculated one from the Alexandria database"}, "ground_state": {"method": "r²SCAN", "program": "our DFT code", "energy_above_hull_meV_per_atom": 16, "magnetic_order_without_4f_moments": "none"}, "notes_on_the_results": {"notes": ["The remaining notes are on the crystal's structure and ground state.", "The crystal lies 16 meV per atom above another structure of this formula, one built by analogy with a form of RbLuS₂O₈, in space group P2/c."], "on_the_method": {"known_error": "We have no test on bands as narrow as its holes', whose masses depend strongly on the functional, and whose real carriers often hop as small polarons."}}, "run_times": {"this_property": ["Our DFT code, r²SCAN single point with band energies, 2 runs (12 atoms, 48 k-points): 7 s (bands at 1 k-point) and 15 s (bands at 52 k-points) on 4 vCPUs (Intel Xeon).", "Our DFT code, r²SCAN single point with band energies, 4 runs (12 atoms, 48 k-points): from 9 s (bands at 217 k-points) to 18 s (bands at 294 k-points) on 16 vCPUs (Intel Xeon), summing to 51 s.", "BoltzTraP2, band interpolation and Boltzmann transport (12 atoms, 7 bands, 531 irreducible k-points): 5 s on 4 vCPUs (AMD EPYC).", "Together these used 15 vCPU-minutes."]}}